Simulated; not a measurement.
{"subject": "3C-SiC with Mn on 3.12% of the C sites (1.5×10²¹ cm⁻³)", "series": ["Dopants on 3.12% of the C sites of 3C-SiC (1.5×10²¹ cm⁻³)", "Mn on C in 3C-SiC"], "host": {"name": "3C-SiC", "space_group": "F-43m", "conventional_vectors_ang": {"a": [4.357, 0.0, 0.0], "b": [0.0, 0.0, 4.357], "c": [0.0, -4.357, 0.0]}, "about": "Its lattice was relaxed beforehand in our DFT code, with r²SCAN.", "conduction_edge_at": "X", "valence_edge_at": "Γ"}, "cell": {"about": "One neutral dopant in a periodic cell with the undoped lattice, so the dopants form an ordered array, all of them substitutional, with no pairs, clusters or compensating defects. It doesn't show whether so much can be dissolved, or how much of it would be active in a real sample. In particular, one neutral dopant can't form a negative DX centre by taking another's electron.", "formula": "Si32C31Mn", "nearest_dopants_apart_ang": 8.7, "vectors_ang": [[8.713, 0.0, 0.0], [0.0, 8.713, 0.0], [0.0, 0.0, 8.713]]}, "structure": {"method": "r²SCAN in VASP 6.6.1 (our patched build), on a k-mesh of 3×3×3, through Γ, with our own optimiser. PBEsol first relaxed 7 starts with no symmetry in a cell of 64 atoms: the dopant on its site, with its neighbours moved out or in, with a bond broken in either of two ways, and shaken. r²SCAN then relaxed the lowest few there, each with the symmetry that it nearly had, and the best once more with no symmetry and a bond stretched. A form with less symmetry is taken only if it's lower by about 0.03 eV. In r²SCAN, a dopant whose valence differs from the replaced atom's began with a moment, and unless one is given lost it, or was lower without it. A hybrid's own relaxation, which wasn't run, might trap a carrier that this leaves free.", "known_error": "The search can miss a lower form for a dopant with two or more spare electrons. ", "site": "C site, beside 4 Si", "point_group": "m", "keeps_the_site's_symmetry": false, "dopant's_move_ang": 1.15, "bonds_ang": ["Si 2.094", "Si 2.094", "Si 2.108", "C 2.227", "C 2.227", "C 2.317", "Si 2.648", "Si 2.713", "Si 2.713", "Si 2.776"], "moment_bohr_magnetons": 1.0, "the_replaced_atom's_bonds_ang": ["Si 1.887", "Si 1.887", "Si 1.887", "Si 1.887"], "atoms_near_the_dopant_ang": ["Mn 0.000 0.000 0.000", "Si -0.576 0.407 1.972", "Si 1.972 0.407 -0.576", "Si -0.505 -1.983 -0.505", "C 0.644 1.458 -1.555", "C -1.555 1.458 0.644", "C -1.556 -0.725 -1.556", "Si -0.448 2.572 -0.448", "Si -0.448 0.348 -2.653", "Si -2.653 0.348 -0.448", "Si 1.572 -1.662 1.572", "C 0.632 1.487 2.875", "C 2.875 1.487 0.632", "C 2.914 -0.754 -1.615", "C -1.615 -0.754 2.914", "C 0.639 -2.970 -1.583", "C -1.583 -2.970 0.639", "Si 1.715 2.527 1.715", "Si 1.722 -1.821 -2.629", "Si -2.628 -1.821 1.722", "C 0.639 3.630 0.638", "C 0.640 -0.735 -3.719", "C -3.719 -0.735 0.640", "C 2.766 -0.700 2.766", "C 0.603 -2.859 2.767", "C 2.767 -2.859 0.603", "Si 1.731 2.547 -2.643", "Si -2.643 2.547 1.731", "Si -2.639 -1.825 -2.639"], "other_forms": [{"energy_over_it_eV": 0.14, "site": "C site, beside 4 Si", "point_group": "3m", "keeps_the_site's_symmetry": false, "dopant's_move_ang": 1.14, "bonds_ang": ["Si 2.107", "Si 2.107", "Si 2.107", "C 2.256", "C 2.256", "C 2.256", "Si 2.695", "Si 2.695", "Si 2.695", "Si 2.782"], "moment_bohr_magnetons": 1.12}, {"energy_over_it_eV": 1.15, "site": "C site, beside 4 Si", "point_group": "-43m", "keeps_the_site's_symmetry": true, "dopant's_move_ang": 0.0, "bonds_ang": ["Si 2.145", "Si 2.145", "Si 2.145", "Si 2.145"], "moment_bohr_magnetons": 1.06}], "notes": ["Another site or form lies close, and the other methods might prefer it."]}, "lattice_strain": {"method": "r²SCAN in VASP 6.6.1 (our patched build): the doped cell's stress, less the undoped cell's and corrected for the plane waves' cutoff and the forces left on its atoms, over the host's stiffness. This is the strain that would free the cell, to first order, averaged over the dopant's orientations. It includes the free carriers' own effect. The bands below are at the undoped lattice, and the gap's further change is the undoped host's under this strain, in r²SCAN.", "known_error": "Against measured lattices, for 17 dopants in Si, Ge, diamond, GaAs, GaSb and two oxides, the median error in the strain over the dopants' density was 0.25 Å³, or 9%, with every sign right, which passed our check. In those oxides, Nb's in SrTiO₃ was 1% too large, and Sn's in In₂O₃ 37% too small. It has no layered host.", "mean_linear_strain_percent": 0.338, "linear_strain_over_the_dopants'_density_ang3": 2.24, "gap's_further_change_eV": 0.007}, "bands": {"method": "Each method is a self-consistent run in VASP 6.6.1 (our patched build) on the structure above, with a Gaussian smearing of 0.08 eV and no spin–orbit coupling. Our own script unfolds its orbitals by projecting them on the host's Bloch states. A doped cell's band edge is where most of the weight of the host's edge state has gone, so the dopant's own states may lie in the gap beyond it. Where the dopant splits degenerate states, an edge or valley is the mean of those that fold onto one k-point of the cell. Changes are from the same cell with no dopant, and an edge's own shift is against the mean potential at the cores of the host's atoms beyond the dopant's neighbours. A share on an atom is that of the weight within all the atoms' spheres. Carriers count as free where over half of their orbital (or 35%, if that gives a whole number of them) lies on the host's few states nearest the edge, or nearly all on its nearest dozen, and the edge itself holds some. Two filled orbitals that share one such state evenly count as one. The plane waves reach 430 eV, with the PAW files C_GW, Mn_pv and Si_GW. Levels are from the doped cell's valence edge, and their ranges are over the k-points that were run. The dopant's own are the states with over a quarter of their weight on it, within the energies that were looked at. For these levels, an edge that isn't well defined is taken as the undoped cell's, aligned by the potential at the cores, or, in a cell with no free carriers or partly filled band, as its lowest empty level, if that is higher.", "known_error": "Which of a dopant's carriers are bound, and its own levels, weren't checked against measurements, and one dopant in a cell can't be a mixture of charge states. Mo on 6.25% of In₂O₃'s In sites has no free electrons here in HSE06, though measured Mo-doped films have 2 to 5×10²⁰ cm⁻³. In our tests on F in ZnO and Al in Si, a cutoff of 620 eV with finer grids moved the meta-GGAs' change of gap, Fermi level and mass by at most 1%. For Al in 54 atoms of Si, a finer k-mesh moved HSE06's by 3%, 1% and under 1%. The array's shape matters. For 147 dopants in two shapes of cell, scaled to one concentration, r²SCAN's change of gap differed by a median of 0.012 eV (28% of it), and for one in ten by over 0.04 eV, or more than its own size. ", "HSE06, a screened hybrid": {"k_mesh": "2×2×2, shifted off Γ", "spin": "It was started with a moment, and the array's moments are all parallel. An edge's level is the two spins' mean.", "outcome": "It gives no free carriers.", "moment_bohr_magnetons": {"cell": 1.0, "in_the_dopant's_sphere": 1.46, "in_its_neighbours'": -0.18}, "undoped_gap_eV": 2.223, "conduction_edge": {"shift_eV": 0.242, "weight_kept_percent": 75, "on_the_dopant_percent": 17.0, "split_in_the_minority_spin_between": [{"shift_eV": -1.078, "weight_percent": 8}, {"shift_eV": -0.713, "weight_percent": 10}, {"shift_eV": 0.04, "weight_percent": 31}, {"shift_eV": 0.367, "weight_percent": 22}, {"shift_eV": 0.427, "weight_percent": 22}], "minority_spin_over_majority_eV": 0.015}, "valence_edge": {"note": "It isn't well defined, since the dopant spreads its weight over levels that lie well apart.", "split_in_the_minority_spin_between": [{"shift_eV": -0.368, "weight_percent": 33}, {"shift_eV": -0.286, "weight_percent": 25}, {"shift_eV": 0.346, "weight_percent": 15}, {"shift_eV": 0.547, "weight_percent": 13}]}, "gap_between_the_cell's_filled_and_empty_bands_at_the_k_points_run_eV": 0.589, "conduction_band_at_the_level_that_one_electron_for_each_dopant_would_reach": {"slope_over_the_undoped_band's": 0.81, "at_each_pair_of_k_points": [0.81, 0.8], "with_only_the_seven_nearest_put_down_to_the_array": 0.8, "with_the_array's_own_slowing": 0.75, "weight_kept_percent": 77, "on_the_dopant_percent": 13.0, "mostly_in_its_shell": "d", "on_the_replaced_atom_when_undoped_percent": 0.9}, "impurity_bands_in_the_gap": [{"spin": "minority", "range_at_its_few_k_points_eV": [0.11, 0.35], "on_the_dopant_percent": 50, "on_its_neighbours_percent": 17, "can_hold_electrons": 1}, {"spin": "majority", "range_at_its_few_k_points_eV": [0.07, 0.35], "on_the_dopant_percent": 62, "on_its_neighbours_percent": 6, "can_hold_electrons": 2}, {"spin": "minority", "range_at_its_few_k_points_eV": [0.35, 0.55], "on_the_dopant_percent": 50, "on_its_neighbours_percent": 16, "can_hold_electrons": 1}, {"spin": "majority", "range_at_its_few_k_points_eV": [0.57, 0.74], "on_the_dopant_percent": 69, "on_its_neighbours_percent": 5, "can_hold_electrons": 1}, {"spin": "minority", "range_at_its_few_k_points_eV": [1.02, 1.24], "on_the_dopant_percent": 60, "on_its_neighbours_percent": 14, "can_hold_electrons": 1}, {"spin": "minority", "range_at_its_few_k_points_eV": [1.46, 1.68], "on_the_dopant_percent": 63, "on_its_neighbours_percent": 10, "can_hold_electrons": 1}], "dopant's_own_levels": [{"shell": "d", "lies": "in the gap", "spin": "majority", "mean_eV": 0.17, "range_eV": [-0.64, 0.74], "filled_percent": 100, "on_the_dopant_percent": 56}, {"shell": "d", "lies": "in the gap", "spin": "minority", "mean_eV": 0.32, "range_eV": [0.11, 0.5], "filled_percent": 100, "on_the_dopant_percent": 50}, {"shell": "d", "lies": "in the gap", "spin": "minority", "mean_eV": 1.37, "range_eV": [1.02, 1.68], "filled_percent": 100, "on_the_dopant_percent": 61}, {"shell": "d", "lies": "in the conduction band", "spin": "minority", "mean_eV": 3.8, "range_eV": [3.66, 3.95], "filled_percent": 0, "on_the_dopant_percent": 45}, {"shell": "d", "lies": "in the conduction band", "spin": "majority", "mean_eV": 4.13, "range_eV": [3.92, 4.24], "filled_percent": 0, "on_the_dopant_percent": 32}, {"shell": "d", "lies": "in the conduction band", "spin": "minority", "mean_eV": 4.81, "range_eV": [4.41, 5.01], "filled_percent": 0, "on_the_dopant_percent": 34}], "energies_looked_at_eV": [-1.5, 6.0], "notes": ["Its k-mesh is too coarse to give a wide band's mean level or filling, and may part one such band into several entries."]}, "r²SCAN, a meta-GGA": {"k_mesh": "6×6×6, shifted off Γ", "spin": "It was started with a moment, and the array's moments are all parallel. An edge's level is the two spins' mean.", "outcome": "It gives no free carriers.", "moment_bohr_magnetons": {"cell": 1.0, "in_the_dopant's_sphere": 1.18, "in_its_neighbours'": -0.11}, "undoped_gap_eV": 1.72, "conduction_edge": {"note": "It isn't well defined, since the dopant spreads its weight over levels that lie well apart.", "split_in_the_minority_spin_between": [{"shift_eV": -0.738, "weight_percent": 10}, {"shift_eV": -0.385, "weight_percent": 14}, {"shift_eV": 0.013, "weight_percent": 29}, {"shift_eV": 0.422, "weight_percent": 37}]}, "valence_edge": {"note": "It isn't well defined, since the dopant spreads its weight over levels that lie well apart.", "split_in_the_minority_spin_between": [{"shift_eV": -0.371, "weight_percent": 31}, {"shift_eV": -0.276, "weight_percent": 24}, {"shift_eV": 0.301, "weight_percent": 16}, {"shift_eV": 0.412, "weight_percent": 15}]}, "gap_between_the_cell's_filled_and_empty_bands_at_the_k_points_run_eV": 0.145, "impurity_bands_in_the_gap": [{"spin": "minority", "mean_eV": 0.23, "range_eV": [0.03, 0.41], "filled_percent": 100, "on_the_dopant_percent": 51, "on_its_neighbours_percent": 15, "can_hold_electrons": 2}, {"spin": "majority", "mean_eV": 0.51, "range_eV": [0.34, 0.66], "filled_percent": 100, "on_the_dopant_percent": 69, "on_its_neighbours_percent": 6, "can_hold_electrons": 2}, {"spin": "majority", "mean_eV": 0.96, "range_eV": [0.89, 1.04], "filled_percent": 100, "on_the_dopant_percent": 73, "on_its_neighbours_percent": 4, "can_hold_electrons": 1}, {"spin": "minority", "mean_eV": 1.05, "range_eV": [0.9, 1.1], "filled_percent": 100, "on_the_dopant_percent": 62, "on_its_neighbours_percent": 12, "can_hold_electrons": 1}, {"spin": "minority", "mean_eV": 1.47, "range_eV": [1.34, 1.59], "filled_percent": 100, "on_the_dopant_percent": 66, "on_its_neighbours_percent": 8, "can_hold_electrons": 1}], "dopant's_own_levels": [{"shell": "d", "lies": "in the gap", "spin": "minority", "mean_eV": 0.23, "range_eV": [0.03, 0.4], "filled_percent": 100, "on_the_dopant_percent": 51}, {"shell": "d", "lies": "in the gap", "spin": "majority", "mean_eV": 0.41, "range_eV": [-0.6, 1.04], "filled_percent": 100, "on_the_dopant_percent": 63}, {"shell": "d", "lies": "in the gap", "spin": "minority", "mean_eV": 1.05, "range_eV": [0.9, 1.1], "filled_percent": 100, "on_the_dopant_percent": 62}, {"shell": "d", "lies": "in the gap", "spin": "minority", "mean_eV": 1.47, "range_eV": [1.36, 1.59], "filled_percent": 100, "on_the_dopant_percent": 66}, {"shell": "d", "lies": "in the conduction band", "spin": "minority", "mean_eV": 3.35, "range_eV": [2.0, 4.69], "filled_percent": 0, "on_the_dopant_percent": 42}, {"shell": "d", "lies": "in the conduction band", "spin": "majority", "mean_eV": 3.44, "range_eV": [2.73, 4.07], "filled_percent": 0, "on_the_dopant_percent": 33}], "energies_looked_at_eV": [-1.4, 5.2]}, "TASK, a meta-GGA made for band gaps": {"k_mesh": "6×6×6, shifted off Γ", "spin": "It was started with a moment, and the array's moments are all parallel. An edge's level is the two spins' mean.", "outcome": "It gives no free carriers.", "moment_bohr_magnetons": {"cell": 1.0, "in_the_dopant's_sphere": 1.44, "in_its_neighbours'": -0.2}, "undoped_gap_eV": 1.99, "conduction_edge": {"note": "It isn't well defined, since the dopant spreads its weight over levels that lie well apart.", "split_in_the_minority_spin_between": [{"shift_eV": -0.788, "weight_percent": 10}, {"shift_eV": -0.503, "weight_percent": 15}, {"shift_eV": -0.006, "weight_percent": 30}, {"shift_eV": 0.447, "weight_percent": 36}]}, "valence_edge": {"note": "It isn't well defined, since the dopant spreads its weight over levels that lie well apart.", "split_in_the_minority_spin_between": [{"shift_eV": -0.353, "weight_percent": 36}, {"shift_eV": -0.278, "weight_percent": 25}, {"shift_eV": 0.468, "weight_percent": 13}, {"shift_eV": 0.539, "weight_percent": 13}]}, "gap_between_the_cell's_filled_and_empty_bands_at_the_k_points_run_eV": 0.184, "impurity_bands_in_the_gap": [{"spin": "minority", "mean_eV": 0.37, "range_eV": [0.18, 0.54], "filled_percent": 100, "on_the_dopant_percent": 50, "on_its_neighbours_percent": 17, "can_hold_electrons": 2}, {"spin": "majority", "mean_eV": 0.48, "range_eV": [0.26, 0.66], "filled_percent": 100, "on_the_dopant_percent": 69, "on_its_neighbours_percent": 5, "can_hold_electrons": 2}, {"spin": "majority", "mean_eV": 0.85, "range_eV": [0.78, 0.94], "filled_percent": 100, "on_the_dopant_percent": 73, "on_its_neighbours_percent": 4, "can_hold_electrons": 1}, {"spin": "minority", "mean_eV": 1.28, "range_eV": [1.12, 1.34], "filled_percent": 100, "on_the_dopant_percent": 60, "on_its_neighbours_percent": 14, "can_hold_electrons": 1}, {"spin": "minority", "mean_eV": 1.67, "range_eV": [1.49, 1.8], "filled_percent": 100, "on_the_dopant_percent": 67, "on_its_neighbours_percent": 7, "can_hold_electrons": 1}], "dopant's_own_levels": [{"shell": "d", "lies": "in the gap", "spin": "majority", "mean_eV": 0.31, "range_eV": [-0.8, 0.94], "filled_percent": 100, "on_the_dopant_percent": 61}, {"shell": "d", "lies": "in the gap", "spin": "minority", "mean_eV": 0.37, "range_eV": [0.18, 0.54], "filled_percent": 100, "on_the_dopant_percent": 50}, {"shell": "d", "lies": "in the gap", "spin": "minority", "mean_eV": 1.49, "range_eV": [1.12, 1.8], "filled_percent": 100, "on_the_dopant_percent": 64}, {"shell": "d", "lies": "in the conduction band", "spin": "majority", "mean_eV": 3.72, "range_eV": [2.89, 4.51], "filled_percent": 0, "on_the_dopant_percent": 33}, {"shell": "d", "lies": "in the conduction band", "spin": "minority", "mean_eV": 3.78, "range_eV": [2.28, 5.27], "filled_percent": 0, "on_the_dopant_percent": 42}], "energies_looked_at_eV": [-1.1, 5.5]}, "LAK, a meta-GGA made for gaps and bonding": {"k_mesh": "6×6×6, shifted off Γ", "spin": "It was started with a moment, and the array's moments are all parallel. An edge's level is the two spins' mean.", "outcome": "It gives no free carriers.", "moment_bohr_magnetons": {"cell": 1.0, "in_the_dopant's_sphere": 1.28, "in_its_neighbours'": -0.15}, "undoped_gap_eV": 2.134, "conduction_edge": {"shift_eV": 0.196, "weight_kept_percent": 71, "on_the_dopant_percent": 21.0, "split_in_the_minority_spin_between": [{"shift_eV": -0.972, "weight_percent": 9}, {"shift_eV": -0.595, "weight_percent": 11}, {"shift_eV": -0.026, "weight_percent": 30}, {"shift_eV": 0.338, "weight_percent": 42}], "minority_spin_over_majority_eV": -0.017}, "valence_edge": {"note": "It isn't well defined, since the dopant spreads its weight over levels that lie well apart.", "split_in_the_minority_spin_between": [{"shift_eV": -0.337, "weight_percent": 35}, {"shift_eV": -0.26, "weight_percent": 25}, {"shift_eV": 0.406, "weight_percent": 14}, {"shift_eV": 0.546, "weight_percent": 13}]}, "gap_between_the_cell's_filled_and_empty_bands_at_the_k_points_run_eV": 0.367, "impurity_bands_in_the_gap": [{"spin": "majority", "mean_eV": 0.07, "range_eV": [-0.01, 0.2], "filled_percent": 100, "on_the_dopant_percent": 51, "on_its_neighbours_percent": 10, "can_hold_electrons": 1}, {"spin": "minority", "mean_eV": 0.36, "range_eV": [0.16, 0.55], "filled_percent": 100, "on_the_dopant_percent": 52, "on_its_neighbours_percent": 16, "can_hold_electrons": 2}, {"spin": "majority", "mean_eV": 0.53, "range_eV": [0.36, 0.68], "filled_percent": 100, "on_the_dopant_percent": 70, "on_its_neighbours_percent": 5, "can_hold_electrons": 2}, {"spin": "majority", "mean_eV": 0.99, "range_eV": [0.93, 1.07], "filled_percent": 100, "on_the_dopant_percent": 75, "on_its_neighbours_percent": 4, "can_hold_electrons": 1}, {"spin": "minority", "mean_eV": 1.21, "range_eV": [1.07, 1.26], "filled_percent": 100, "on_the_dopant_percent": 62, "on_its_neighbours_percent": 13, "can_hold_electrons": 1}, {"spin": "minority", "mean_eV": 1.62, "range_eV": [1.53, 1.74], "filled_percent": 100, "on_the_dopant_percent": 66, "on_its_neighbours_percent": 9, "can_hold_electrons": 1}], "dopant's_own_levels": [{"shell": "d", "lies": "in the gap", "spin": "majority", "mean_eV": 0.28, "range_eV": [-0.57, 0.68], "filled_percent": 100, "on_the_dopant_percent": 62}, {"shell": "d", "lies": "in the gap", "spin": "minority", "mean_eV": 0.36, "range_eV": [0.16, 0.54], "filled_percent": 100, "on_the_dopant_percent": 52}, {"shell": "d", "lies": "in the gap", "spin": "majority", "mean_eV": 0.99, "range_eV": [0.93, 1.07], "filled_percent": 100, "on_the_dopant_percent": 75}, {"shell": "d", "lies": "in the gap", "spin": "minority", "mean_eV": 1.21, "range_eV": [1.07, 1.26], "filled_percent": 100, "on_the_dopant_percent": 62}, {"shell": "d", "lies": "in the gap", "spin": "minority", "mean_eV": 1.62, "range_eV": [1.53, 1.74], "filled_percent": 100, "on_the_dopant_percent": 66}, {"shell": "d", "lies": "in the conduction band", "spin": "majority", "mean_eV": 3.68, "range_eV": [2.94, 4.34], "filled_percent": 0, "on_the_dopant_percent": 34}, {"shell": "d", "lies": "in the conduction band", "spin": "minority", "mean_eV": 3.72, "range_eV": [2.36, 5.02], "filled_percent": 0, "on_the_dopant_percent": 43}], "energies_looked_at_eV": [-1.4, 5.8]}, "agreement": "The methods agree on the number of free carriers."}, "run_times": ["PBEsol relaxation of a doped cell in VASP, 7 runs (64 atoms): 251 to 431 s each on 8 vCPUs (AMD EPYC).", "r²SCAN relaxation of a doped cell in VASP, 3 runs (64 atoms): 510 to 1,236 s each on 16 vCPUs (AMD EPYC, Intel Xeon).", "r²SCAN relaxation of a doped cell in VASP, 2 runs (64 atoms): 323 to 1,911 s each on 32 vCPUs (AMD EPYC, Intel Xeon).", "r²SCAN stress of the doped cell in VASP (64 atoms): 5,161 s on 32 vCPUs (Intel Xeon).", "r²SCAN stress of the undoped cell in VASP (64 atoms): 583 s on 8 vCPUs (AMD EPYC).", "r²SCAN bands of the doped cell in VASP (64 atoms): 2,458 s on 32 vCPUs (AMD EPYC).", "r²SCAN bands of the undoped cell in VASP (64 atoms): 309 s on 32 vCPUs (AMD EPYC).", "TASK bands of the doped cell in VASP (64 atoms): 2,730 s on 32 vCPUs (AMD EPYC).", "TASK bands of the undoped cell in VASP (64 atoms): 179 s on 32 vCPUs (AMD EPYC).", "LAK bands of the doped cell in VASP (64 atoms): 2,163 s on 32 vCPUs (AMD EPYC).", "LAK bands of the undoped cell in VASP (64 atoms): 204 s on 32 vCPUs (AMD EPYC).", "HSE06 bands of the doped cell in VASP (64 atoms): 9,582 s on 32 vCPUs (Intel Xeon).", "HSE06 bands of the undoped cell in VASP (64 atoms): 603 s on 32 vCPUs (AMD EPYC)."]}